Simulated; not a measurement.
{"material": "amorphous AlTaO₄ on GaAs", "family": "amorphous insulators on silicon, germanium and other cubic channels", "design": {"channel": "GaAs", "host": "Al", "guest": "Ta", "share": 0.5, "nitrogen": 0}, "what": "one periodic stack of amorphous AlTaO₄ and GaAs(001), with two interfaces", "formula": "Al23Ga48Ta23As40O104", "method": "A stack is periodic, with two abrupt interfaces on GaAs(001), and has no native oxide, interlayer, hydrogen or fixed charge. Both of the channel's faces end in Ga. The insulator has just enough extra anions to take the electrons of the faces' cut bonds. The insulator was melted and quenched between the faces by the learned potential PET-MAD, with every mass set to 25 u, under restraints that keep the channel whole, its back bonds free of anions, the anions apart and the film unpolarised. Then r²SCAN relaxed it for up to about eight steps at one k-point, with the channel's inner planes held, and lined up the two sides by the potentials at their atoms. The insulator's edges are medians over 6 cells of the glass alone, which PET-MAD quenched and r²SCAN relaxed. They are from PBE0 with 1/ε∞ of exact exchange, in one snapshot of PET-MAD's zero-point and 300 K vibrations. The channel's edges are HSE06's at r²SCAN's lattice, with the valence edge raised as spin–orbit coupling raises r²SCAN's. The code is our DFT code, but for the channel's lattice and spin–orbit shift and the glass's ε∞, which are VASP's.", "check_against_measurements": {"summary": "This method failed its check, against internal photoemission from one group on 12 channels and photoemission from seven groups on silicon. Between channels, a change in the insulator's conduction edge over the channel's valence edge was 0.68 eV off (root mean square), where 0.5 was allowed and predicting no change gives 0.70. A change of insulator was 0.69 eV off for electrons, against 0.64, and 0.87 for holes, against 0.92. Without silica, both were about twice as far off as predicting no change. Against internal photoemission, the conduction edges of insulators other than silica lay 0.5 eV too low on silicon, on average, and 0.5 eV too high on germanium. Barriers for holes were 0.7 eV too high on average, and Al₂O₃'s and HfO₂'s on silicon 0.9 to 2.3 eV too high. Nine of the alloy channels weren't compared, SiGe among them. The channel's gap, which the barrier for electrons subtracts, is unchecked, as are the density, the permittivity and the bonds.", "properties": {}}, "caveats": ["The potential feels no long-range field, and it sets where the ions near the interface end up, and so the interface's dipole. Melting eight pairs again in r²SCAN moved their mean barriers by up to 0.7 eV, and the standard errors leave that out.", "A stack has a gap if r²SCAN gives it over 0.3 eV at its one k-point. The others are averaged in, and the mean is unsound if they are the majority.", "By our own rule, a cell is partly crystallised if its cations' strongest Bragg peak is over half a perfect crystal's. Glassy ones have 0.15 to 0.4 of it, and some lie between.", "The hybrid's gaps of these glasses can miss those of real films by about 2 eV either way. Silica's is 9.9 eV against a measured 8.9 (Afanas'ev and Stesmans, 2000)."], "against_photoemission": "This very pair wasn't compared. In the check's Al₂O₃ on GaAs, the insulator's conduction edge over the channel's valence edge is 0.12 eV below one group's measured value, and the barrier for holes is 1.19 eV above what follows from that group's gap of the insulator. In the check's AlLaO₃ on GaAs, the insulator's conduction edge over the channel's valence edge is 0.48 eV above one group's measured value, and the barrier for holes is 0.13 eV below what follows from that group's gap of the insulator. This design may miss by another amount.", "this_stack": {"electron_barrier_ev": 1.685, "hole_barrier_ev": 3.445, "r2scan_gap_at_one_k_point_ev": 1.663}, "mean_of_all_stacks": {"electron_barrier_ev": 1.61, "hole_barrier_ev": 3.52, "percent_with_a_gap": 100.0}, "partly_crystallised": false, "strongest_bragg_peak_of_the_cations": 0.231, "mean_atom_of_the_channel_faces": {"bonds_to_insulator_anions": 2.125, "bonds_to_insulator_cations": 0.25, "bonds_along_the_face": 0.0, "share_with_under_four_bonds": 0.0}, "largest_force_left_ev_angstrom": 0.134, "quench_ps": 14.1, "structure_from_learned_potential": {"lattice_angstrom": [[11.336, 0.0, 0.0], [0.0, 11.336, 0.0], [0.0, 0.0, 33.823]], "sites_fractional": [["Ga", 0.0087, 0.9764, 0.4305], ["Ga", 0.2724, 0.2645, 0.4119], ["Ga", 0.0042, 0.5046, 0.4032], ["Ga", 0.2203, 0.7212, 0.4178], ["Ga", 0.4673, 0.9617, 0.4393], ["Ga", 0.7897, 0.2863, 0.4133], ["Ga", 0.5117, 0.5141, 0.4222], ["Ga", 0.7327, 0.7548, 0.4179], ["As", 0.1321, 0.3712, 0.3708], ["As", 0.3885, 0.1167, 0.3796], ["As", 0.1288, 0.8789, 0.3802], ["As", 0.3751, 0.6238, 0.3789], ["As", 0.6264, 0.3803, 0.3786], ["As", 0.8951, 0.1255, 0.3823], ["As", 0.6106, 0.8909, 0.3821], ["As", 0.8671, 0.639, 0.3746], ["Ga", 0.0001, 0.2462, 0.3339], ["Ga", 0.2567, 0.0071, 0.3366], ["Ga", 0.0027, 0.7575, 0.3353], ["Ga", 0.255, 0.5045, 0.3338], ["Ga", 0.5009, 0.247, 0.3365], ["Ga", 0.7511, 0.0084, 0.3395], ["Ga", 0.5001, 0.7556, 0.3377], ["Ga", 0.7481, 0.5033, 0.3348], ["As", 0.125, 0.125, 0.2933], ["As", 0.375, 0.375, 0.2933], ["As", 0.125, 0.625, 0.2933], ["As", 0.375, 0.875, 0.2933], ["As", 0.625, 0.125, 0.2933], ["As", 0.875, 0.375, 0.2933], ["As", 0.625, 0.625, 0.2933], ["As", 0.875, 0.875, 0.2933], ["Ga", 0.0, 0.0, 0.2514], ["Ga", 0.25, 0.25, 0.2514], ["Ga", 0.0, 0.5, 0.2514], ["Ga", 0.25, 0.75, 0.2514], ["Ga", 0.5, 0.0, 0.2514], ["Ga", 0.75, 0.25, 0.2514], ["Ga", 0.5, 0.5, 0.2514], ["Ga", 0.75, 0.75, 0.2514], ["As", 0.125, 0.375, 0.2095], ["As", 0.375, 0.125, 0.2095], ["As", 0.125, 0.875, 0.2095], ["As", 0.375, 0.625, 0.2095], ["As", 0.625, 0.375, 0.2095], ["As", 0.875, 0.125, 0.2095], ["As", 0.625, 0.875, 0.2095], ["As", 0.875, 0.625, 0.2095], ["Ga", 0.0, 0.25, 0.1676], ["Ga", 0.25, 0.0, 0.1676], ["Ga", 0.0, 0.75, 0.1676], ["Ga", 0.25, 0.5, 0.1676], ["Ga", 0.5, 0.25, 0.1676], ["Ga", 0.75, 0.0, 0.1676], ["Ga", 0.5, 0.75, 0.1676], ["Ga", 0.75, 0.5, 0.1676], ["As", 0.125, 0.125, 0.1257], ["As", 0.375, 0.375, 0.1257], ["As", 0.125, 0.625, 0.1257], ["As", 0.375, 0.875, 0.1257], ["As", 0.625, 0.125, 0.1257], ["As", 0.875, 0.375, 0.1257], ["As", 0.625, 0.625, 0.1257], ["As", 0.875, 0.875, 0.1257], ["Ga", 0.0001, 0.9992, 0.0803], ["Ga", 0.2482, 0.2555, 0.0818], ["Ga", 0.0026, 0.4968, 0.0804], ["Ga", 0.2456, 0.7554, 0.0853], ["Ga", 0.4979, 0.9995, 0.0859], ["Ga", 0.7608, 0.2453, 0.0833], ["Ga", 0.5021, 0.4944, 0.0842], ["Ga", 0.7545, 0.7498, 0.0838], ["As", 0.1338, 0.3807, 0.0344], ["As", 0.3756, 0.1206, 0.0442], ["As", 0.1434, 0.8837, 0.0387], ["As", 0.365, 0.6207, 0.0473], ["As", 0.639, 0.375, 0.0429], ["As", 0.8772, 0.1274, 0.0361], ["As", 0.6253, 0.8805, 0.0448], ["As", 0.8779, 0.6306, 0.0387], ["Ga", 0.035, 0.2286, 0.9933], ["Ga", 0.2575, 0.0289, 0.991], ["Ga", 0.0342, 0.738, 0.0019], ["Ga", 0.2492, 0.5338, 0.9929], ["Ga", 0.5216, 0.2296, 0.0086], ["Ga", 0.7229, 0.0146, 0.9986], ["Ga", 0.4985, 0.7437, 0.0123], ["Ga", 0.7286, 0.5241, 0.9994], ["O", 0.5928, 0.1061, 0.9759], ["O", 0.3386, 0.7483, 0.5468], ["O", 0.9675, 0.2858, 0.9481], ["O", 0.5169, 0.1867, 0.7691], ["O", 0.3762, 0.4463, 0.8678], ["O", 0.7859, 0.2853, 0.6073], ["O", 0.1749, 0.0013, 0.8158], ["O", 0.1436, 0.1252, 0.9753], ["O", 0.023, 0.8776, 0.8783], ["O", 0.7104, 0.7848, 0.4736], ["Ta", 0.9067, 0.9118, 0.9226], ["Ta", 0.8221, 0.6912, 0.8033], ["O", 0.0752, 0.9096, 0.5811], ["O", 0.8485, 0.8431, 0.783], ["Ta", 0.4034, 0.4985, 0.8147], ["O", 0.7626, 0.0987, 0.782], ["O", 0.5289, 0.7324, 0.6902], ["O", 0.0481, 0.7101, 0.6349], ["Al", 0.1114, 0.8485, 0.6279], ["Al", 0.5772, 0.6993, 0.4805], ["Al", 0.5877, 0.3366, 0.6807], ["O", 0.6742, 0.9367, 0.73], ["O", 0.9414, 0.6476, 0.9079], ["O", 0.7422, 0.2647, 0.4658], ["O", 0.6587, 0.4227, 0.5697], ["O", 0.0355, 0.363, 0.8744], ["O", 0.7851, 0.544, 0.7827], ["O", 0.6126, 0.6428, 0.4311], ["Ta", 0.5674, 0.816, 0.7393], ["O", 0.4407, 0.8627, 0.7705], ["O", 0.5886, 0.6633, 0.5333], ["Al", 0.1356, 0.5984, 0.4824], ["Ta", 0.3597, 0.9018, 0.5859], ["O", 0.0779, 0.998, 0.4818], ["O", 0.3644, 0.1121, 0.6997], ["Al", 0.3764, 0.8477, 0.9175], ["O", 0.5515, 0.4654, 0.9173], ["O", 0.1441, 0.5867, 0.8837], ["O", 0.7235, 0.5126, 0.4981], ["Ta", 0.6265, 0.1886, 0.4948], ["O", 0.8673, 0.9039, 0.4373], ["O", 0.3129, 0.9678, 0.462], ["O", 0.7083, 0.8876, 0.5621], ["O", 0.1286, 0.124, 0.5371], ["O", 0.1839, 0.1823, 0.449], ["O", 0.0125, 0.8099, 0.9526], ["Al", 0.1169, 0.298, 0.6472], ["Ta", 0.3927, 0.1787, 0.6512], ["O", 0.2198, 0.8021, 0.9105], ["O", 0.544, 0.3302, 0.5081], ["Ta", 0.5491, 0.627, 0.647], ["O", 0.2111, 0.5087, 0.8185], ["O", 0.742, 0.3061, 0.797], ["O", 0.3572, 0.991, 0.9476], ["O", 0.4297, 0.7643, 0.9628], ["O", 0.6648, 0.6753, 0.6129], ["O", 0.4699, 0.7208, 0.8934], ["O", 0.6779, 0.269, 0.7135], ["O", 0.1889, 0.5713, 0.5784], ["O", 0.0795, 0.211, 0.689], ["Ta", 0.3841, 0.243, 0.7451], ["Al", 0.6701, 0.2149, 0.7609], ["O", 0.784, 0.4626, 0.8628], ["O", 0.2658, 0.2642, 0.6366], ["O", 0.4168, 0.6063, 0.6163], ["Ta", 0.7981, 0.5747, 0.9026], ["O", 0.9094, 0.8914, 0.5188], ["O", 0.243, 0.1826, 0.7667], ["O", 0.9926, 0.2016, 0.7983], ["O", 0.7806, 0.9047, 0.8843], ["O", 0.7468, 0.6929, 0.8533], ["O", 0.6414, 0.1586, 0.5556], ["O", 0.4879, 0.5308, 0.478], ["O", 0.4201, 0.4865, 0.5458], ["O", 0.7321, 0.0406, 0.5], ["O", 0.5756, 0.8494, 0.8345], ["Ta", 0.9974, 0.0689, 0.6863], ["Al", 0.8042, 0.9675, 0.7577], ["Al", 0.7991, 0.9043, 0.4835], ["O", 0.7923, 0.9148, 0.9636], ["O", 0.9151, 0.5208, 0.5939], ["Al", 0.637, 0.2777, 0.5909], ["O", 0.3596, 0.5318, 0.9506], ["O", 0.2631, 0.8312, 0.6221], ["O", 0.8824, 0.0832, 0.5668], ["Al", 0.1189, 0.627, 0.8319], ["Ta", 0.3655, 0.3962, 0.4967], ["O", 0.9284, 0.0156, 0.7315], ["Ta", 0.1774, 0.8868, 0.8571], ["O", 0.0284, 0.2567, 0.6089], ["Ta", 0.4193, 0.3536, 0.9231], ["O", 0.8803, 0.3571, 0.5338], ["O", 0.4374, 0.3146, 0.6943], ["O", 0.106, 0.4533, 0.6517], ["O", 0.5267, 0.1024, 0.4639], ["Ta", 0.8702, 0.4542, 0.4905], ["O", 0.2258, 0.4822, 0.4979], ["O", 0.3883, 0.0527, 0.6133], ["O", 0.5498, 0.2536, 0.6334], ["O", 0.8465, 0.1972, 0.8651], ["O", 0.9012, 0.4056, 0.436], ["Al", 0.8437, 0.1977, 0.8135], ["Al", 0.8182, 0.413, 0.5783], ["O", 0.7842, 0.4929, 0.9501], ["O", 0.4696, 0.8166, 0.4749], ["Ta", 0.0147, 0.9976, 0.5407], ["Al", 0.6263, 0.7655, 0.5716], ["Al", 0.9007, 0.1814, 0.6089], ["O", 0.407, 0.6606, 0.8124], ["O", 0.3247, 0.2362, 0.5089], ["Al", 0.7167, 0.4473, 0.8156], ["O", 0.3531, 0.8941, 0.8609], ["O", 0.6716, 0.6856, 0.9207], ["Al", 0.429, 0.8146, 0.8209], ["Al", 0.7384, 0.0289, 0.5526], ["O", 0.5881, 0.6137, 0.9883], ["O", 0.2331, 0.288, 0.8367], ["O", 0.0995, 0.1328, 0.8711], ["O", 0.9466, 0.0645, 0.9269], ["O", 0.3766, 0.395, 0.769], ["Ta", 0.1446, 0.1654, 0.8141], ["Ta", 0.2323, 0.0977, 0.4931], ["O", 0.1838, 0.7632, 0.8235], ["O", 0.2484, 0.3486, 0.9187], ["O", 0.4316, 0.3237, 0.9765], ["O", 0.3707, 0.37, 0.4404], ["O", 0.563, 0.4679, 0.8163], ["Ta", 0.0641, 0.5613, 0.6138], ["O", 0.0892, 0.9503, 0.665], ["O", 0.1118, 0.5972, 0.4307], ["O", 0.545, 0.934, 0.9127], ["Al", 0.3412, 0.605, 0.5698], ["O", 0.6029, 0.4832, 0.6653], ["Al", 0.3289, 0.8311, 0.4995], ["Ta", 0.5033, 0.6166, 0.9369], ["Al", 0.4945, 0.0658, 0.9355], ["O", 0.5039, 0.8372, 0.5943], ["O", 0.6538, 0.7199, 0.7689], ["Ta", 0.6378, 0.8217, 0.883], ["Ta", 0.1905, 0.4184, 0.8711], ["Al", 0.5807, 0.4967, 0.5277], ["O", 0.4699, 0.2009, 0.9101], ["O", 0.2223, 0.733, 0.4754], ["O", 0.9751, 0.6478, 0.817], ["O", 0.9876, 0.5674, 0.4974], ["O", 0.1311, 0.6299, 0.9714], ["O", 0.3105, 0.9622, 0.534], ["Al", 0.0977, 0.6939, 0.9226], ["O", 0.8789, 0.0893, 0.6496], ["Ta", 0.9772, 0.2148, 0.8978]]}, "structure_after_r2scan": {"lattice_angstrom": [[11.336, 0.0, 0.0], [0.0, 11.336, 0.0], [0.0, 0.0, 33.823]], "sites_fractional": [["Ga", 0.008, 0.9736, 0.4289], ["Ga", 0.2714, 0.2623, 0.4115], ["Ga", 0.0053, 0.5012, 0.4032], ["Ga", 0.2202, 0.7181, 0.4183], ["Ga", 0.4678, 0.9585, 0.4381], ["Ga", 0.792, 0.2823, 0.4131], ["Ga", 0.5149, 0.5118, 0.4216], ["Ga", 0.7351, 0.7514, 0.4181], ["As", 0.1329, 0.3694, 0.3704], ["As", 0.3883, 0.1142, 0.3797], ["As", 0.1302, 0.8749, 0.3797], ["As", 0.3752, 0.6217, 0.3794], ["As", 0.6283, 0.3764, 0.3787], ["As", 0.8944, 0.1219, 0.3819], ["As", 0.6109, 0.8862, 0.382], ["As", 0.8678, 0.6353, 0.375], ["Ga", 0.9992, 0.2448, 0.3338], ["Ga", 0.2563, 0.0057, 0.3365], ["Ga", 0.0021, 0.7555, 0.3353], ["Ga", 0.2553, 0.5044, 0.3337], ["Ga", 0.5004, 0.2456, 0.3365], ["Ga", 0.7493, 0.0055, 0.3392], ["Ga", 0.4992, 0.7533, 0.3375], ["Ga", 0.7476, 0.5015, 0.3348], ["As", 0.125, 0.125, 0.2933], ["As", 0.375, 0.375, 0.2933], ["As", 0.125, 0.625, 0.2933], ["As", 0.375, 0.875, 0.2933], ["As", 0.625, 0.125, 0.2933], ["As", 0.875, 0.375, 0.2933], ["As", 0.625, 0.625, 0.2933], ["As", 0.875, 0.875, 0.2933], ["Ga", 0.0, 0.0, 0.2514], ["Ga", 0.25, 0.25, 0.2514], ["Ga", 0.0, 0.5, 0.2514], ["Ga", 0.25, 0.75, 0.2514], ["Ga", 0.5, 0.0, 0.2514], ["Ga", 0.75, 0.25, 0.2514], ["Ga", 0.5, 0.5, 0.2514], ["Ga", 0.75, 0.75, 0.2514], ["As", 0.125, 0.375, 0.2095], ["As", 0.375, 0.125, 0.2095], ["As", 0.125, 0.875, 0.2095], ["As", 0.375, 0.625, 0.2095], ["As", 0.625, 0.375, 0.2095], ["As", 0.875, 0.125, 0.2095], ["As", 0.625, 0.875, 0.2095], ["As", 0.875, 0.625, 0.2095], ["Ga", 0.0, 0.25, 0.1676], ["Ga", 0.25, 0.0, 0.1676], ["Ga", 0.0, 0.75, 0.1676], ["Ga", 0.25, 0.5, 0.1676], ["Ga", 0.5, 0.25, 0.1676], ["Ga", 0.75, 0.0, 0.1676], ["Ga", 0.5, 0.75, 0.1676], ["Ga", 0.75, 0.5, 0.1676], ["As", 0.125, 0.125, 0.1257], ["As", 0.375, 0.375, 0.1257], ["As", 0.125, 0.625, 0.1257], ["As", 0.375, 0.875, 0.1257], ["As", 0.625, 0.125, 0.1257], ["As", 0.875, 0.375, 0.1257], ["As", 0.625, 0.625, 0.1257], ["As", 0.875, 0.875, 0.1257], ["Ga", 0.9995, 0.9983, 0.0804], ["Ga", 0.2474, 0.255, 0.0816], ["Ga", 0.0021, 0.4961, 0.0805], ["Ga", 0.2463, 0.7543, 0.0852], ["Ga", 0.4975, 0.9992, 0.0859], ["Ga", 0.7599, 0.2449, 0.0831], ["Ga", 0.5021, 0.4933, 0.084], ["Ga", 0.7538, 0.7494, 0.0838], ["As", 0.13, 0.3777, 0.0342], ["As", 0.3716, 0.1166, 0.0441], ["As", 0.1409, 0.8808, 0.0386], ["As", 0.3626, 0.6169, 0.047], ["As", 0.6356, 0.3713, 0.0421], ["As", 0.8738, 0.1232, 0.0359], ["As", 0.6221, 0.8773, 0.0446], ["As", 0.8748, 0.6277, 0.0387], ["Ga", 0.0294, 0.2232, 0.9936], ["Ga", 0.2522, 0.0228, 0.991], ["Ga", 0.0311, 0.7336, 0.0023], ["Ga", 0.2445, 0.5295, 0.993], ["Ga", 0.518, 0.2242, 0.0083], ["Ga", 0.7186, 0.01, 0.9983], ["Ga", 0.4949, 0.7409, 0.012], ["Ga", 0.7249, 0.5215, 0.9992], ["O", 0.5874, 0.1001, 0.9755], ["O", 0.3395, 0.7413, 0.5469], ["O", 0.9598, 0.2762, 0.9479], ["O", 0.5094, 0.177, 0.7689], ["O", 0.369, 0.4371, 0.8676], ["O", 0.786, 0.2796, 0.6065], ["O", 0.1745, 0.9953, 0.815], ["O", 0.1409, 0.1229, 0.9757], ["O", 0.018, 0.8697, 0.8782], ["O", 0.7106, 0.7827, 0.4737], ["Ta", 0.9005, 0.9023, 0.9227], ["Ta", 0.8141, 0.6816, 0.8017], ["O", 0.0789, 0.8992, 0.58], ["O", 0.8426, 0.8333, 0.781], ["Ta", 0.3963, 0.4898, 0.8144], ["O", 0.756, 0.0878, 0.7818], ["O", 0.5275, 0.7221, 0.6889], ["O", 0.0517, 0.7009, 0.6349], ["Al", 0.1139, 0.8392, 0.6271], ["Al", 0.5783, 0.697, 0.4801], ["Al", 0.5861, 0.3285, 0.6802], ["O", 0.6658, 0.9282, 0.7293], ["O", 0.9337, 0.6494, 0.9082], ["O", 0.7471, 0.2633, 0.4664], ["O", 0.6592, 0.4182, 0.5694], ["O", 0.0284, 0.3546, 0.8748], ["O", 0.7769, 0.5321, 0.7828], ["O", 0.6151, 0.6396, 0.4313], ["Ta", 0.5611, 0.8054, 0.7382], ["O", 0.4329, 0.8503, 0.769], ["O", 0.5912, 0.6585, 0.5328], ["Al", 0.1352, 0.5929, 0.4823], ["Ta", 0.3622, 0.8936, 0.5857], ["O", 0.0768, 0.9941, 0.4807], ["O", 0.358, 0.1071, 0.6987], ["Al", 0.3731, 0.8424, 0.9169], ["O", 0.544, 0.4585, 0.9175], ["O", 0.1346, 0.5815, 0.8836], ["O", 0.7257, 0.5064, 0.498], ["Ta", 0.6306, 0.1833, 0.4945], ["O", 0.8695, 0.8962, 0.4363], ["O", 0.3145, 0.9655, 0.4621], ["O", 0.7089, 0.8836, 0.5624], ["O", 0.1303, 0.1157, 0.5369], ["O", 0.1826, 0.1809, 0.4488], ["O", 0.0111, 0.8069, 0.9534], ["Al", 0.1171, 0.2917, 0.6467], ["Ta", 0.3918, 0.1723, 0.6503], ["O", 0.2156, 0.7966, 0.91], ["O", 0.5454, 0.3232, 0.5079], ["Ta", 0.5511, 0.6177, 0.6458], ["O", 0.2041, 0.5025, 0.8187], ["O", 0.733, 0.2947, 0.7977], ["O", 0.3517, 0.9854, 0.9475], ["O", 0.4255, 0.7595, 0.9625], ["O", 0.668, 0.668, 0.6124], ["O", 0.4653, 0.7149, 0.893], ["O", 0.6732, 0.2579, 0.7136], ["O", 0.1907, 0.5619, 0.5781], ["O", 0.0781, 0.2018, 0.6875], ["Ta", 0.3788, 0.235, 0.7441], ["Al", 0.6629, 0.2039, 0.761], ["O", 0.7778, 0.455, 0.8629], ["O", 0.2651, 0.2566, 0.635], ["O", 0.4178, 0.5967, 0.6157], ["Ta", 0.7937, 0.5697, 0.902], ["O", 0.911, 0.8828, 0.5187], ["O", 0.2368, 0.1782, 0.7662], ["O", 0.9848, 0.1907, 0.7984], ["O", 0.773, 0.8982, 0.8845], ["O", 0.7415, 0.6866, 0.852], ["O", 0.6456, 0.1528, 0.5551], ["O", 0.4907, 0.5248, 0.4776], ["O", 0.4223, 0.4808, 0.545], ["O", 0.7398, 0.0367, 0.4995], ["O", 0.5689, 0.8416, 0.8332], ["Ta", 0.9944, 0.0605, 0.6846], ["Al", 0.7973, 0.9583, 0.7561], ["Al", 0.803, 0.8993, 0.4827], ["O", 0.7883, 0.9065, 0.9643], ["O", 0.9168, 0.5135, 0.5936], ["Al", 0.6373, 0.2725, 0.5901], ["O", 0.3542, 0.5273, 0.9506], ["O", 0.2664, 0.8253, 0.6226], ["O", 0.8872, 0.0776, 0.5656], ["Al", 0.1109, 0.6207, 0.8315], ["Ta", 0.3677, 0.3916, 0.4956], ["O", 0.9188, 0.009, 0.7291], ["Ta", 0.172, 0.8811, 0.8569], ["O", 0.0293, 0.2544, 0.6077], ["Ta", 0.4118, 0.3471, 0.9233], ["O", 0.8809, 0.3491, 0.5336], ["O", 0.4359, 0.3074, 0.6938], ["O", 0.1071, 0.4464, 0.6523], ["O", 0.5333, 0.0952, 0.4638], ["Ta", 0.8703, 0.444, 0.4896], ["O", 0.228, 0.4777, 0.497], ["O", 0.3911, 0.0443, 0.6133], ["O", 0.5501, 0.2473, 0.6327], ["O", 0.8392, 0.1861, 0.8653], ["O", 0.9042, 0.3986, 0.4349], ["Al", 0.8359, 0.1865, 0.8137], ["Al", 0.8187, 0.408, 0.5776], ["O", 0.7813, 0.4907, 0.9499], ["O", 0.469, 0.812, 0.4746], ["Ta", 0.0176, 0.9885, 0.5399], ["Al", 0.6294, 0.7593, 0.5715], ["Al", 0.9028, 0.1777, 0.6071], ["O", 0.4002, 0.6518, 0.8122], ["O", 0.3269, 0.2301, 0.5078], ["Al", 0.7091, 0.4367, 0.8163], ["O", 0.3481, 0.8861, 0.8599], ["O", 0.6661, 0.6787, 0.9194], ["Al", 0.4222, 0.8063, 0.8196], ["Al", 0.7431, 0.0234, 0.5518], ["O", 0.5848, 0.6113, 0.9878], ["O", 0.2243, 0.281, 0.8368], ["O", 0.0932, 0.1237, 0.8711], ["O", 0.9409, 0.055, 0.9272], ["O", 0.3721, 0.3871, 0.7684], ["Ta", 0.1383, 0.1577, 0.8136], ["Ta", 0.2322, 0.0942, 0.492], ["O", 0.1752, 0.7573, 0.8231], ["O", 0.2402, 0.3458, 0.9193], ["O", 0.4263, 0.3184, 0.9766], ["O", 0.3714, 0.3669, 0.4396], ["O", 0.556, 0.4594, 0.8171], ["Ta", 0.066, 0.5524, 0.6136], ["O", 0.0851, 0.9407, 0.6639], ["O", 0.113, 0.5937, 0.4305], ["O", 0.5368, 0.9282, 0.9115], ["Al", 0.3423, 0.5973, 0.5693], ["O", 0.6041, 0.4743, 0.665], ["Al", 0.3293, 0.8264, 0.4996], ["Ta", 0.4981, 0.6107, 0.9368], ["Al", 0.4885, 0.0596, 0.9352], ["O", 0.5057, 0.8276, 0.5946], ["O", 0.6486, 0.7105, 0.7681], ["Ta", 0.6306, 0.8147, 0.8818], ["Ta", 0.1824, 0.4123, 0.8713], ["Al", 0.5827, 0.4919, 0.5269], ["O", 0.4609, 0.1946, 0.91], ["O", 0.2208, 0.7295, 0.476], ["O", 0.9672, 0.6382, 0.8162], ["O", 0.9879, 0.5572, 0.4969], ["O", 0.1265, 0.6259, 0.9716], ["O", 0.3125, 0.9554, 0.5341], ["Al", 0.0925, 0.6906, 0.9227], ["O", 0.8794, 0.0838, 0.6472], ["Ta", 0.9704, 0.2048, 0.8978]]}, "definitions": "The barrier for holes is the channel's valence edge less the insulator's, and that for electrons is the insulator's conduction edge less the channel's. By our own rule, the glass's valence edge passes over one filled level for every 20 anions, which in oxides usually puts it 0.2 to 0.7 eV under the highest, and with nitrogen can put it further. Its conduction edge passes over up to as many empty levels that are spread over fewer than ten atoms.", "run_times": ["r²SCAN and HSE06 on the channel's crystal in our DFT code (8 atoms): 46 s on 16 vCPUs (Intel Xeon).", "melt, quench and vibrations of the glass with PET-MAD, 6 runs (108 atoms): 1,697 to 1,790 s each on 4 vCPUs (AMD EPYC).", "r²SCAN relaxation of the glass in our DFT code, 6 runs (108 atoms): 125 to 575 s each on 16 vCPUs (AMD EPYC).", "levels of the glass in our DFT code, once with HSE06 and twice with dielectric-dependent PBE0, 6 runs (108 atoms): 189 to 618 s each on 16 vCPUs (AMD EPYC, Intel Xeon).", "melt and quench of the insulator on the channel with PET-MAD, 10 runs (238 atoms): 614 to 1,431 s each on 16 vCPUs (AMD EPYC, Intel Xeon).", "r²SCAN relaxation of the stack in our DFT code, 10 runs (238 atoms): 242 to 661 s each on 16 vCPUs (AMD EPYC, Intel Xeon)."]}